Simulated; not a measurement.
{"formula": "Ca5MnPb3", "space_group": "P6_3/mcm", "property": "electric field gradients and quadrupole couplings", "method": {"name": "r²SCAN", "program": "dft", "known_error": "In our tests on 74 crystals, none a known magnet or with a U, 83 quadrupole couplings lay typically 10% from the measured ones, but small ones can be far off, and in four salts with nearly degenerate d orbitals Fe's Mössbauer splittings were mostly 1.6 to 3 times too large."}, "notes": ["The gradients are for atoms at rest. Vzz is the tensor's principal value of largest size. A coupling is the size of eQVzz/h, for the isotope's tabulated quadrupole moment Q (Stone, IAEA, INDC(NDS)-0833, 2021). A site's number counts its element's sites in the structure's order.", "Spin–orbit coupling is left out, which can move the gradients at and beside Pb. In our tests it moved some heavy elements' by next to nothing, and Bi's in Bi₂Se₃ by over half.", "We haven't compared a gradient at Pb with measurement, so the known error doesn't cover it.", "The gradients are those of the magnetic state, whose order, uneven filling of the orbitals or slight distortion can give a site a gradient or an asymmetry that the structure's symmetry forbids. Where it makes a site's atoms differ, the largest is given. An NQR line leaves out the hyperfine field of that order, which would split it.", "The remaining notes are on the crystal's structure and ground state.", "r²SCAN can give a metal moments that are too large, or that the real one lacks, and can choose the wrong order."], "caution": "Some of these results are doubtful; see the notes after them.", "structure": {"cell": {"a": 9.403, "c": 6.919}, "sites": [["Ca", "4d", "1/3", "2/3", 0], ["Ca", "6g", 0.3001, 0, 0.25], ["Mn", "2b", 0, 0, 0], ["Pb", "6g", 0.6441, 0, 0.25]], "relaxed_in": "r²SCAN", "starting_structure": "a calculated one from the Materials Project"}, "values": {"sites": {"Ca1": {"Vzz_1e21_V_per_m2": 0.27, "asymmetry": 0.0, "isotope": "43Ca", "quadrupole_coupling_size_MHz": 0.263, "highest_NQR_line_MHz": 0.056}, "Ca2": {"Vzz_1e21_V_per_m2": -1.15, "asymmetry": 0.1, "isotope": "43Ca", "quadrupole_coupling_size_MHz": 1.13, "highest_NQR_line_MHz": 0.243}, "Mn": {"Vzz_1e21_V_per_m2": -2.13, "asymmetry": 0.0, "Vzz_axis": "along c (towards a neighbouring Mn)", "isotope": "55Mn", "quadrupole_coupling_size_MHz": 17.0, "highest_NQR_line_MHz": 5.1}, "Pb": {"Vzz_1e21_V_per_m2": -29.9, "asymmetry": 0.42}}}, "ground_state": {"method": "r²SCAN", "program": "dft", "energy_above_hull_meV_per_atom": 125, "magnetic_order": "antiferromagnetic"}, "notes_on_the_results": {"notes": ["By Löwdin's projections, Mn's d orbitals hold 5.30 electrons, and dxy + dx²−y² − (dxz + dyz)/2 − dz² is −0.02, with z along the axis of Vzz. These counts move charge from anions to cations, so they compare only between sites with like neighbours, and to about 0.03 electron. A positive imbalance makes Vzz more positive, but uneven p orbitals, which aren't counted, often outweigh it.", "At Ca1, Ca2 and Pb, a coarser mesh of k-points may change the gradient by up to a quarter, or by 0.04 × 10²¹ V/m² where it is small."]}, "run_times": {"this_property": ["r²SCAN single point with electric field gradients, 2 runs (18 atoms, spin-polarised): 50 s (189 k-points) and 77 s (441 k-points) on 16 vCPUs (AMD EPYC).", "r²SCAN single point (18 atoms, 189 k-points, spin-polarised): 58 s on 16 vCPUs (AMD EPYC).", "Together these used 49 vCPU-minutes."]}}